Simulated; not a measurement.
{"formula": "Ce2PbAt2", "space_group": "P-3m1", "property": "electric field gradients and quadrupole couplings", "method": {"name": "r²SCAN+rVV10", "program": "dft", "known_error": "In our tests on 74 crystals, none a known magnet or with a U, 83 quadrupole couplings lay typically 10% from the measured ones, but small ones can be far off, and in four salts with nearly degenerate d orbitals Fe's Mössbauer splittings were mostly 1.6 to 3 times too large."}, "notes": ["The gradients are for atoms at rest. Vzz is the tensor's principal value of largest size.", "Spin–orbit coupling is left out, which can move the gradients at and beside Ce, Pb and At. In our tests it moved some heavy elements' by next to nothing, and Bi's in Bi₂Se₃ by over half.", "We haven't compared a gradient at Pb and At with measurement, so the known error doesn't cover it.", "The gradients are those of the magnetic state, whose order, uneven filling of the orbitals or slight distortion can give a site a gradient or an asymmetry that the structure's symmetry forbids. Where it makes a site's atoms differ, the largest is given.", "The remaining notes are on the crystal's structure and ground state.", "Nearly all the compounds of At from which the hull is built are copies of like elements' compounds, so a missing competing phase is likelier than usual.", "r²SCAN leaves the 4f electron of trivalent Ce at the Fermi level, which can make an insulator a metal. A partly filled 4f shell has several states in r²SCAN, and a calculation can end in one that is up to 0.1 eV per atom above the lowest. Spin–orbit coupling, left out unless a result names it, is strong in At. In our r²SCAN tests it raised four astatides' formation energies by 0.2 eV per At atom, lowered KAtF₄'s by as much, and narrowed the astatides' gaps by up to 0.9 eV.", "The ground state's band edges weren't searched for again with spin–orbit coupling, so its gap with that may be too wide. The ground state's two gaps alone don't show whether spin–orbit coupling has inverted the bands.", "Beside the open 4f shell of trivalent Ce, Eu or Yb, the gap in r²SCAN+rVV10 usually opens at the 4f levels, and was 4 to 8 times too narrow in our tests on five oxides.", "With spin–orbit coupling a gap in r²SCAN+rVV10 is usually too narrow, unless the bands are inverted, so it needn't be nearer the real one than the gap without.", "r²SCAN+rVV10 can choose the wrong magnetic order, or give one to a crystal that really has none."], "caution": "The crystal's structure or ground state is in some doubt; see the notes after the results.", "values": {"sites": {"Ce": {"Vzz_1e21_V_per_m2": null}, "Pb": {"Vzz_1e21_V_per_m2": -0.4, "asymmetry": 0.37}, "At": {"Vzz_1e21_V_per_m2": -0.74, "asymmetry": 0.03, "Vzz_axis": "along c"}}}, "structure": {"cell": {"a": 4.618, "c": 11.118}, "sites": [["Ce", "2d", "1/3", "2/3", 0.1605], ["Pb", "1a", 0, 0, 0], ["At", "2d", "1/3", "2/3", 0.6537]], "relaxed_in": "r²SCAN+rVV10", "starting_structure": "a guess, made by putting other elements into another crystal's structure, with its cell estimated from like compounds, by learned potentials and a fit to DFT's volumes"}, "ground_state": {"method": "r²SCAN+rVV10", "program": "dft", "energy_above_hull_meV_per_atom": 0, "magnetic_order": "antiferromagnetic", "kind_of_order_is_decided_in_this_method": false}, "notes_on_the_results": {"notes": ["In 10²¹ V/m², Vzz comes out as −0.07 (asymmetry 0.60) at Ce. That isn't given as a value, since the f shell may be partly filled, and this calculation can't be relied on for which of its orbitals are filled.", "Among the atoms of At, Vzz lies along 2 different directions.", "By Löwdin's projections, At's p orbital along the axis of Vzz holds 1.75 electrons, and the two across it 1.75 each on average. These counts move charge from anions to cations, so they compare only between sites with like neighbours, and to about 0.03 electron. In our tests an imbalance of under 0.2 electron followed the gradient poorly.", "The remaining notes are on the crystal's structure and ground state.", "One compound that might be among its lowest competing phases, Ce₃PbAt₃ (structure by analogy, space group I4_132, with 28 atoms in its primitive cell), went uncalculated, so the energy above the hull may be too low.", "The magnetic order is undecided, since the states that were compared may fill their orbitals differently."]}, "run_times": {"this_property": ["r²SCAN+rVV10 single point with electric field gradients (20 atoms, 144 k-points, spin-polarised): 13 min on 16 vCPUs (Intel Xeon).", "r²SCAN+rVV10 single point (20 atoms, 144 k-points, spin-polarised): 13 min on 16 vCPUs (Intel Xeon).", "Together these used 7.0 vCPU-hours."]}}